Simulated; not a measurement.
{"series": "on α-cristobalite SiO₂(101) with 4.9 single silanols per nm²: SiMe₃(NEt₂) binds at O–H and loses L as HL", "what_changes": "which ligand L reacts", "about": "These values are gathered from the members' own records, and the series may have further members that aren't given here. A pair of members is compared in the methods that have both. The methods disagree on it if two put it in opposite orders, each by more than any stated margin, and it's otherwise too close to tell if one is within that margin. Signs are counted likewise. A percentage is null where the mean size is within the margin. Agreement between methods doesn't show that they're right.", "quantities": [{"quantity": "the largest rise on the whole way from the reactants to the products, any desorption included, in eV", "methods_and_checks": ["Plane-wave PAW DFT on slabs in the DFT code, with no zero-point terms. A learned potential proposed the structures, r²SCAN+rVV10 converged them, and any other method is a single point on those. This sort of step missed our check against measurements. Against 4 measured apparent activation energies, of silanes with silica's OH and of water with Al–CH₃, with zero-point terms added, r²SCAN+rVV10 was off by 0.27 eV on average (31% of their mean size), and too low in 2. On the same structures the error was 0.26 eV (30%) in HSE06-D3(BJ), 0.28 eV (33%) in rev-vdW-DF2, 0.48 eV (56%) in RPBE. Of 5 differences over 0.3 eV between those cases, r²SCAN+rVV10 had the right sign in 3, and was off by 0.45 eV (55%) on average. One reference was measured in supercritical CO₂, and one is our slope through two measured rates. No barrier of a metal precursor, or on a nitride, was checked. As a rough test of energies, one molecule's ligand exchanges in r²SCAN+rVV10 released this share of a whole cycle's measured heat, which includes the film's condensation: 72% for Al₂O₃. RPBE has no dispersion term, so can put a state that dispersion binds, as it does a large adsorbed molecule, far too high. The methods' agreement is therefore also counted without it. A value “on a cluster” is a hybrid's on the slab, corrected to the named method on a cluster that is cut from it, and so isn't independent of that hybrid's."], "members": [{"member": "Me", "r²SCAN+rVV10": 1.93, "CCSD(T) on a cluster": 2.04, "HSE06-D3(BJ)": 2.08, "rev-vdW-DF2": 1.82, "RPBE": 2.32, "ωB97M-V": 1.94}, {"member": "NEt₂", "note": "Its own record lists a doubt. One of its bonds parts where no saddle was located, so its value may be too low.", "r²SCAN+rVV10": 0.6, "CCSD(T) on a cluster": 0.56, "HSE06-D3(BJ)": 0.64, "rev-vdW-DF2": 0.69, "RPBE": 1.1, "ωB97M-V": 0.54}], "agreement": {"margin": 0.03, "all methods but CCSD(T) on a cluster and RPBE": {"on_each_member's_sign": {"agree": 2, "disagree": 0}, "on_each_pair's_order": {"agree": 1, "disagree": 0}}, "all methods": {"on_each_member's_sign": {"agree": 2, "disagree": 0}, "on_each_pair's_order": {"agree": 1, "disagree": 0}}, "HSE06-D3(BJ) against r²SCAN+rVV10": {"on_each_member's_sign": {"agree": 2, "disagree": 0}, "on_each_pair's_order": {"agree": 1, "disagree": 0}, "mean_difference": 0.095, "mean_absolute_difference_as_percent_of_the_mean_size": 7.5, "mean_absolute_difference_in_changes_between_members_as_percent_of_their_mean_size": 8.3}, "rev-vdW-DF2 against r²SCAN+rVV10": {"on_each_member's_sign": {"agree": 2, "disagree": 0}, "on_each_pair's_order": {"agree": 1, "disagree": 0}, "mean_difference": -0.01, "mean_absolute_difference_as_percent_of_the_mean_size": 7.9, "mean_absolute_difference_in_changes_between_members_as_percent_of_their_mean_size": 15.0}, "ωB97M-V against r²SCAN+rVV10": {"on_each_member's_sign": {"agree": 2, "disagree": 0}, "on_each_pair's_order": {"agree": 1, "disagree": 0}, "mean_difference": -0.025, "mean_absolute_difference_as_percent_of_the_mean_size": 2.8, "mean_absolute_difference_in_changes_between_members_as_percent_of_their_mean_size": 5.3}, "CCSD(T) on a cluster against r²SCAN+rVV10": {"on_each_member's_sign": {"agree": 2, "disagree": 0}, "on_each_pair's_order": {"agree": 1, "disagree": 0}, "mean_difference": 0.035, "mean_absolute_difference_as_percent_of_the_mean_size": 5.9, "mean_absolute_difference_in_changes_between_members_as_percent_of_their_mean_size": 11.3}, "RPBE against r²SCAN+rVV10": {"on_each_member's_sign": {"agree": 2, "disagree": 0}, "on_each_pair's_order": {"agree": 1, "disagree": 0}, "mean_difference": 0.445, "mean_absolute_difference_as_percent_of_the_mean_size": 35.2, "mean_absolute_difference_in_changes_between_members_as_percent_of_their_mean_size": 8.3}}}, {"quantity": "the adsorption energy, in eV", "methods_and_checks": ["Plane-wave PAW DFT on slabs in the DFT code, with no zero-point terms. A learned potential proposed the structures, r²SCAN+rVV10 converged them, and any other method is a single point on those. This sort of step missed our check against measurements. Against 4 measured apparent activation energies, of silanes with silica's OH and of water with Al–CH₃, with zero-point terms added, r²SCAN+rVV10 was off by 0.27 eV on average (31% of their mean size), and too low in 2. On the same structures the error was 0.26 eV (30%) in HSE06-D3(BJ), 0.28 eV (33%) in rev-vdW-DF2, 0.48 eV (56%) in RPBE. Of 5 differences over 0.3 eV between those cases, r²SCAN+rVV10 had the right sign in 3, and was off by 0.45 eV (55%) on average. One reference was measured in supercritical CO₂, and one is our slope through two measured rates. No barrier of a metal precursor, or on a nitride, was checked. As a rough test of energies, one molecule's ligand exchanges in r²SCAN+rVV10 released this share of a whole cycle's measured heat, which includes the film's condensation: 72% for Al₂O₃. RPBE has no dispersion term, so can put a state that dispersion binds, as it does a large adsorbed molecule, far too high. The methods' agreement is therefore also counted without it. A value “on a cluster” is a hybrid's on the slab, corrected to the named method on a cluster that is cut from it, and so isn't independent of that hybrid's."], "members": [{"member": "Me", "r²SCAN+rVV10": -0.98, "CCSD(T) on a cluster": -0.95, "HSE06-D3(BJ)": -0.99, "rev-vdW-DF2": -0.88, "RPBE": 0.21, "ωB97M-V": -0.96}, {"member": "NEt₂", "note": "Its own record lists a doubt.", "r²SCAN+rVV10": -1.02, "CCSD(T) on a cluster": -0.99, "HSE06-D3(BJ)": -1.03, "rev-vdW-DF2": -0.94, "RPBE": 0.21, "ωB97M-V": -0.99}], "agreement": {"margin": 0.03, "all methods but CCSD(T) on a cluster and RPBE": {"on_each_member's_sign": {"agree": 2, "disagree": 0}, "on_each_pair's_order": {"agree": 0, "disagree": 0, "too_close_to_tell": 1}}, "all methods": {"on_each_member's_sign": {"agree": 0, "disagree": 2}, "on_each_pair's_order": {"agree": 0, "disagree": 0, "too_close_to_tell": 1}}, "HSE06-D3(BJ) against r²SCAN+rVV10": {"on_each_member's_sign": {"agree": 2, "disagree": 0}, "on_each_pair's_order": {"agree": 1, "disagree": 0}, "mean_difference": -0.01, "mean_absolute_difference_as_percent_of_the_mean_size": 1.0, "mean_absolute_difference_in_changes_between_members_as_percent_of_their_mean_size": 0.0}, "rev-vdW-DF2 against r²SCAN+rVV10": {"on_each_member's_sign": {"agree": 2, "disagree": 0}, "on_each_pair's_order": {"agree": 1, "disagree": 0}, "mean_difference": 0.09, "mean_absolute_difference_as_percent_of_the_mean_size": 9.0, "mean_absolute_difference_in_changes_between_members_as_percent_of_their_mean_size": 50.0}, "ωB97M-V against r²SCAN+rVV10": {"on_each_member's_sign": {"agree": 2, "disagree": 0}, "on_each_pair's_order": {"agree": 0, "disagree": 0, "too_close_to_tell": 1}, "mean_difference": 0.025, "mean_absolute_difference_as_percent_of_the_mean_size": 2.5, "mean_absolute_difference_in_changes_between_members_as_percent_of_their_mean_size": 25.0}, "CCSD(T) on a cluster against r²SCAN+rVV10": {"on_each_member's_sign": {"agree": 2, "disagree": 0}, "on_each_pair's_order": {"agree": 1, "disagree": 0}, "mean_difference": 0.03, "mean_absolute_difference_as_percent_of_the_mean_size": 3.0, "mean_absolute_difference_in_changes_between_members_as_percent_of_their_mean_size": 0.0}, "RPBE against r²SCAN+rVV10": {"on_each_member's_sign": {"agree": 0, "disagree": 2}, "on_each_pair's_order": {"agree": 0, "disagree": 0, "too_close_to_tell": 1}, "mean_difference": 1.21, "mean_absolute_difference_as_percent_of_the_mean_size": 121.0, "mean_absolute_difference_in_changes_between_members_as_percent_of_their_mean_size": 100.0}}}, {"quantity": "the reaction energy, in eV", "methods_and_checks": ["Plane-wave PAW DFT on slabs in the DFT code, with no zero-point terms. A learned potential proposed the structures, r²SCAN+rVV10 converged them, and any other method is a single point on those. This sort of step missed our check against measurements. Against 4 measured apparent activation energies, of silanes with silica's OH and of water with Al–CH₃, with zero-point terms added, r²SCAN+rVV10 was off by 0.27 eV on average (31% of their mean size), and too low in 2. On the same structures the error was 0.26 eV (30%) in HSE06-D3(BJ), 0.28 eV (33%) in rev-vdW-DF2, 0.48 eV (56%) in RPBE. Of 5 differences over 0.3 eV between those cases, r²SCAN+rVV10 had the right sign in 3, and was off by 0.45 eV (55%) on average. One reference was measured in supercritical CO₂, and one is our slope through two measured rates. No barrier of a metal precursor, or on a nitride, was checked. As a rough test of energies, one molecule's ligand exchanges in r²SCAN+rVV10 released this share of a whole cycle's measured heat, which includes the film's condensation: 72% for Al₂O₃. RPBE has no dispersion term, so can put a state that dispersion binds, as it does a large adsorbed molecule, far too high. The methods' agreement is therefore also counted without it. A value “on a cluster” is a hybrid's on the slab, corrected to the named method on a cluster that is cut from it, and so isn't independent of that hybrid's."], "members": [{"member": "Me", "r²SCAN+rVV10": -2.09, "HSE06-D3(BJ)": -2.05, "rev-vdW-DF2": -1.96, "RPBE": -1.13, "ωB97M-V": -2.04}, {"member": "NEt₂", "note": "Its own record lists a doubt.", "r²SCAN+rVV10": -1.06, "CCSD(T) on a cluster": -1.06, "HSE06-D3(BJ)": -1.12, "rev-vdW-DF2": -0.97, "RPBE": -0.76, "ωB97M-V": -1.05}], "agreement": {"margin": 0.03, "all methods but RPBE and CCSD(T) on a cluster": {"on_each_member's_sign": {"agree": 2, "disagree": 0}, "on_each_pair's_order": {"agree": 1, "disagree": 0}}, "all methods": {"on_each_member's_sign": {"agree": 2, "disagree": 0}, "on_each_pair's_order": {"agree": 1, "disagree": 0}}, "HSE06-D3(BJ) against r²SCAN+rVV10": {"on_each_member's_sign": {"agree": 2, "disagree": 0}, "on_each_pair's_order": {"agree": 1, "disagree": 0}, "mean_difference": -0.01, "mean_absolute_difference_as_percent_of_the_mean_size": 3.2, "mean_absolute_difference_in_changes_between_members_as_percent_of_their_mean_size": 9.7}, "rev-vdW-DF2 against r²SCAN+rVV10": {"on_each_member's_sign": {"agree": 2, "disagree": 0}, "on_each_pair's_order": {"agree": 1, "disagree": 0}, "mean_difference": 0.11, "mean_absolute_difference_as_percent_of_the_mean_size": 7.0, "mean_absolute_difference_in_changes_between_members_as_percent_of_their_mean_size": 3.9}, "ωB97M-V against r²SCAN+rVV10": {"on_each_member's_sign": {"agree": 2, "disagree": 0}, "on_each_pair's_order": {"agree": 1, "disagree": 0}, "mean_difference": 0.03, "mean_absolute_difference_as_percent_of_the_mean_size": 1.9, "mean_absolute_difference_in_changes_between_members_as_percent_of_their_mean_size": 3.9}, "RPBE against r²SCAN+rVV10": {"on_each_member's_sign": {"agree": 2, "disagree": 0}, "on_each_pair's_order": {"agree": 1, "disagree": 0}, "mean_difference": 0.63, "mean_absolute_difference_as_percent_of_the_mean_size": 40.0, "mean_absolute_difference_in_changes_between_members_as_percent_of_their_mean_size": 64.1}}}]}